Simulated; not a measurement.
{"formula": "KCu2OsBr8", "space_group": "P-1", "property": "magnetic ordering temperature, exchange couplings and magnons", "method": {"name": "r²SCAN+U+rVV10 (U = 3 eV on Cu) fit to collinear orders' energies, with a classical Monte Carlo", "program": "The DFT code and UppASD 6.0.2", "known_error": "On oxides and fluorides with a U it was mostly too low, and came within a quarter of the measured ordering temperature for 7 of 9 in our first test but only 1 of 11 in a second, where it gave 0.1 to 2 times the measured one, and it was far too high for a ferromagnetic iodide."}, "notes": ["The couplings are from the energies of collinear orders, with the relaxed crystal held. 14 runs were made, in cells of up to 24 atoms. The k-meshes have 32 to 36 points.", "The Curie–Weiss temperature is much rougher than an ordering temperature, and can have the wrong sign where couplings compete.", "With the same couplings, quantum spins S would have mean-field and Curie–Weiss temperatures (S + 1)/S times as large as these classical ones.", "With a U the couplings and magnons may still be too strong. Classical spins order too low, which can hide that in the temperature.", "The values leave out spin–orbit coupling.", "The remaining notes are on the crystal's structure and ground state.", "The ground state's two gaps alone don't show whether spin–orbit coupling has inverted the bands.", "The magnetic orders were compared without spin–orbit coupling, which is strong on Os, and can change which is lowest.", "r²SCAN+U+rVV10 can choose the wrong magnetic order, or give one to a crystal that really has none."], "caution": "Some of these results are doubtful; see the notes after them.", "values": {"neel_temperature_K": null}, "structure": {"cell": {"a": 6.434, "b": 6.851, "c": 8.908, "alpha": 115.57, "beta": 95.34, "gamma": 95.57}, "sites": [["K", "1a", 0, 0, 0], ["Cu", "2i", 0.3665, 0.359, 0.8332], ["Os", "1b", 0, 0, 0.5], ["Br", "2i", 0.0474, 0.7103, 0.2148], ["Br", "2i", 0.1618, 0.7889, 0.6287], ["Br", "2i", 0.3493, 0.2181, 0.5336], ["Br", "2i", 0.512, 0.7394, 0.9537]], "relaxed_in": "r²SCAN+U+rVV10 (U = 3 eV on Cu)", "starting_structure": "a calculated one from the Alexandria database"}, "ground_state": {"method": "r²SCAN+U+rVV10", "program": "dft", "energy_above_hull_meV_per_atom": 45, "magnetic_order": "antiferromagnetic"}, "notes_on_the_results": {"notes": ["The fit is too poor for any of the figures below to be given as a value. Such a misfit comes from couplings of more than two spins, from orbitals that are filled differently in different orders, or from longer couplings than could be fitted.", "They are fitted to E = −Σ J e·e over pairs of unit vectors, so a positive J favours parallel spins. There are 5 couplings, out to 8.9 Å, which take in those of longer bonds. Of the couplings, 4 are too small to tell from none, and taken as none. The fit misses the energies by 18 meV per spin, where those energies span 40 meV per spin. The spins are Os 3.0 μB, by the orders' net moments.", "The chief couplings in meV, each with the first atom's number of such neighbours and how their spins lie: Os–Os −6.13 (2 at 6.85 Å, opposed).", "All of one atom's couplings add up to: Os +12.3 meV. In such a sum each counts as positive where it favours this order. In the model, parallel spins lie 12 meV per spin above this order, with the structure held.", "In the model this order is stable against every small turn, so no spiral, canting or other order lies lower.", "In a classical Monte Carlo (UppASD) it orders at 1.5 K, against 47 K in mean field. Its couplings of over a twentieth of the strongest join the spins only into chains. The Monte Carlo's figure then rests on what little holds the order together, and on the shape of the sample that was simulated, so it isn't given as a value. Whether and where the real crystal orders would also depend on quantum fluctuations and on the anisotropy, which is left out. The Curie–Weiss temperature is −47 K for these classical spins.", "Magnons, by UppASD's linear spin-wave theory without anisotropy: their band is 8.2 meV wide, and long waves travel at 8.5 km/s in the fastest direction. The long waves' speed in the slowest direction couldn't be settled.", "The remaining notes are on the crystal's structure and ground state.", "The crystal's relaxation moved far from the starting structure.", "The crystal's strongest bonds, judged by their lengths, formed layers before its relaxation, and now form a three-dimensional network.", "The crystal has moments on Os, which has no U, and in our tests on such compounds so narrow a gap in r²SCAN+U+rVV10 was typically a seventh of HSE06's."]}, "run_times": {"this_property": ["r²SCAN+U+rVV10 single point, 14 runs (24 atoms, spin-polarised): from 12 s to 1.8 min (both of those: 36 k-points) on 16 vCPUs, summing to 7.7 min.", "UppASD, classical Heisenberg Monte Carlo temperature scan with the model's ground state and spin waves (2 spins and 2 couplings per cell, supercells of some thousands of spins): 22 s on 16 vCPUs (Intel Xeon).", "Together these used 2.2 vCPU-hours."]}}